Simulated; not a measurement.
{"formula": "Sr4Ta2O9", "space_group": "P6_3/m", "property": "point defect", "of": {"defect": "W on Ta's site"}, "method": {"name": "DD-RSH-CAM supercell at one k-point, with the atoms held where r²SCAN left them after a search in PBEsol, and corrected for its size, with a higher spin's energy counted from its closed shell's by a second code", "program": "VASP 6.6.1, with our DFT code for the band gap and the permittivities, our DFT code for the energy of a higher spin against its closed shell, and pydefect 0.10.1 for the correction", "known_error": "Seventeen donors' levels were 0.19 eV from measured ones on average, but the six deeper than 0.1 eV were 0.4 off and the worst 1.7. None of those checks against measurement had a state whose energy was counted from its closed shell's by a second code, as one is here."}, "notes": ["Charges from +1 to −3 were calculated, in a supercell of 90 atoms whose images lie 10.2 Å apart. There, at one mean-value k-point, away from Γ, VASP relaxed 19 defect structures with PBEsol, and then, with r²SCAN, the best at each charge that the defect held. A relaxation stops, often at its first step in the second functional, once it is predicted to gain under 4 meV more in the first or 8 meV in the second, and that gain is counted. One that runs out of steps may have up to 50 meV left. The size correction (after Kumagai and Oba) uses a static permittivity of 15 to 24 by axis.", "VASP then ran DD-RSH-CAM on five of the defect's structures and on the perfect cell, with the atoms held. Those are the states that were stable in r²SCAN or might become so, with any other spin that lay lowest in PBEsol but that neither of the two could hold, and the hybrid hasn't tested any other charge. The valence-band top is the perfect cell's highest level, moved by r²SCAN's step from its k-point to the true top, and the gap of 7.6 eV is DD-RSH-CAM's by our DFT code. These values leave out spin–orbit coupling, which narrows the ground state's gap by 0.03 eV. DD-RSH-CAM's share of exact exchange falls from 100% at short range to 29% at long range, which is the inverse of the crystal's electronic permittivity, and is half way between at 0.3 Å. Where a band edge is made of d levels whose shell isn't full, DD-RSH-CAM's gap can be far too wide: by 1 to 3 eV in the monoxides from MnO to NiO (Liu et al., 2020, J. Phys.: Condens. Matter 32, 015502). In our tests it is 0.7 eV too wide in TiO₂, whose shell is empty, and in LiCoO₂, whose cobalt has no moment, it is 6.5 eV where HSE06 gives 4.2.", "Where W has a partly filled d or f shell, its levels are less sure, since its structures and spins come from semilocal functionals, and a hybrid too can misplace such a shell.", "Spin–orbit coupling is left out, though it is strong in the 5d shell of W, so any level or spin that involves that shell is less sure.", "The remaining notes are on the crystal's structure and ground state.", "In a wide-gap oxide of Ti, V, Nb, Ta, Mo or W, the gap in r²SCAN is typically 0 to 15% below the measured edge of absorption, by our tests."], "caution": "Some of these results are doubtful; see the notes after them.", "values": {"host_band_gap_eV": 7.62, "stable_charges": [1, 0, -1, -2, -3], "transition_levels": [{"charges": "+1/0", "above_valence_band_eV": 5.17, "below_conduction_band_eV": 2.44}, {"charges": "0/-1", "above_valence_band_eV": 6.04, "below_conduction_band_eV": 1.58}, {"charges": "-1/-2", "above_valence_band_eV": 6.57, "below_conduction_band_eV": 1.05}, {"charges": "-2/-3", "above_valence_band_eV": 6.72, "below_conduction_band_eV": 0.89}]}, "structure": {"cell": {"a": 5.885, "c": 15.69}, "sites": [["Sr", "2a", 0, 0, 0.25], ["Sr", "2b", 0, 0, 0], ["Sr", "4f", "1/3", "2/3", 0.1375], ["Ta", "4f", "1/3", "2/3", 0.6548], ["O", "6h", 0.4495, 0.04, 0.25], ["O", "12i", 0.0823, 0.3506, 0.6029]], "relaxed_in": "r²SCAN", "starting_structure": "a calculated one from the Alexandria database"}, "ground_state": {"method": "r²SCAN", "program": "our DFT code", "energy_above_hull_meV_per_atom": 7, "magnetic_order": "none"}, "notes_on_the_results": {"notes": ["As the Fermi level rises through the gap, the defect's charge goes from +1 to 0, then −1, then −2, then −3. (+1/0) lies 5.17 eV above the valence-band top and 2.44 eV below the conduction-band bottom. (0/−1) lies 6.04 eV above the valence-band top and 1.58 eV below the conduction-band bottom. (−1/−2) lies 6.57 eV above the valence-band top and 1.05 eV below the conduction-band bottom. (−2/−3) lies 6.72 eV above the valence-band top and 0.89 eV below the conduction-band bottom.", "At a charge of +1, it has 6 O at 1.82 to 2.10 Å, where Ta had 6 O at 1.89 to 2.15 Å. At a charge of 0, with one unpaired electron and 76% of the atoms' spin on one W, it has 6 O at 1.87 to 2.13 Å, where Ta had 6 O at 1.89 to 2.15 Å. At a charge of −1, it has 6 O at 1.90 to 2.14 Å, where Ta had 6 O at 1.89 to 2.15 Å. At a charge of −2, with one unpaired electron and 76% of the atoms' spin on two Ta, it has 6 O at 1.91 to 2.14 Å, where Ta had 6 O at 1.89 to 2.15 Å. At a charge of −3, with two unpaired electrons and 53% of the atoms' spin on one W and one Ta, it has 6 O at 1.96 to 2.19 Å, where Ta had 6 O at 1.89 to 2.15 Å, and lies 0.3 Å off the site.", "Where a closed shell's last filled and first empty orbitals lay close in energy and were at least partly localised, our DFT code relaxed it in r²SCAN both without spin and as a triplet. For the charge of −3, where they lay 0.12 eV apart, the triplet was then relaxed in VASP too, and there it lies 0.19 eV lower than the closed shell, and so takes its place. Our DFT code then ran DD-RSH-CAM on both spins, each held at its own structure in r²SCAN. The higher spin's energy is VASP's for the closed shell plus our DFT code's difference, and its atoms' spins are our DFT code's, by Hirshfeld's partition. In DD-RSH-CAM the triplet at −3 is lower than the closed shell, and takes its place. No state with opposed spins and no net moment was sought.", "At a charge of 0, DD-RSH-CAM leaves a force of 1.1 eV/Å, net of any in the perfect cell, on an atom, so that state might gain up to some tenths of an eV by relaxing.", "Each charge's spin was chosen at a k-point that splits degenerate levels, and in PBEsol unless another came close there or a triplet was run as above, so a higher one may be the true one. Only the nearest neighbours are listed, so longer bonds may be left out.", "The charge −2 is stable by only 0.07 eV, which is within this method's error, so it may not be stable at all. In the study in r²SCAN, the last electron at a charge of −2 and −3 is bound hardly more deeply, if at all, than one that traps itself in the perfect crystal, which gains 0.85 eV with its self-interaction avoided. So it may belong or pass to the host, and those charges may not be stable.", "The remaining notes are on the crystal's structure and ground state.", "The crystal lies 7 meV per atom above another structure of this formula, one from Alexandria in space group P2_1/c."]}, "run_times": {"this_property": ["Our DFT code, r²SCAN DFPT permittivity and Born charges with their ground state (30 atoms, 32 k-points, further k-points of its own for the field's response): 27 s on 16 vCPUs (AMD EPYC).", "Our DFT code, RPA@r²SCAN dielectric matrix at one q-point with its ground state (30 atoms, 4 k-points, 1,964 empty bands, 150 eV screening cutoff): 80 s on 16 vCPUs (AMD EPYC).", "Our DFT code, DD-RSH-CAM single point (30 atoms, 32 k-points): 2.0 min on 16 vCPUs (AMD EPYC).", "Our DFT code, DD-RSH-CAM's screened stand-in single point with band energies (30 atoms, 32 k-points, bands at 2 k-points): 3.5 min on 16 vCPUs (AMD EPYC).", "Our DFT code, HSE06 single point with band energies (30 atoms, 32 k-points, bands at 2 k-points): 2.7 min on 16 vCPUs (AMD EPYC).", "Our DFT code, r²SCAN single point with band energies (30 atoms, 50 k-points, bands at 4 k-points): 17 s on 4 vCPUs (AMD EPYC).", "Our DFT code, r²SCAN DFPT Γ-point phonons, permittivity and Born charges with their ground state (30 atoms, 32 k-points, further k-points of its own for the field's response): 62 s on 16 vCPUs (AMD EPYC).", "pydefect, finite-size charge corrections, 27 runs: 2 to 5 s each on 4 vCPUs (AMD EPYC), summing to 74 s.", "Our DFT code, r²SCAN relaxation of a supercell's atoms, to compare its spins, 2 runs (90 atoms, 1 k-point): 2.9 min (3 steps) and 20 min (spin-polarised, 7 steps) on 4 vCPUs (Intel Xeon).", "Our DFT code, DD-RSH-CAM single point of a supercell, to compare its spins, 2 runs (90 atoms, 1 k-point): 8.3 min and 30 min (spin-polarised) on 4 vCPUs (Intel Xeon).", "Its runs, timed or not, include those on the perfect crystal, and the semilocal search for the defect's structures."]}}